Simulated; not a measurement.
{"kind": "a ferroelectric domain wall's energy and its barrier to moving", "material": "ZrO₂", "phase": "the polar orthorhombic phase (Pca2₁), with its long axis a, its polar and spacer layers of oxygen stacked along b, and its polar axis c. Its non-polar parent is taken as the cubic fluorite", "condition": "a bulk crystal strained across its polar axis, by 0% along a and +1.5% along b, with c relaxed, as in a film", "wall": "180° wall on (010), with the tetragonal pattern reversed and the polar layers in register, which is locally Pbca", "domains": "B is A under the operation (a,b,−c) about a cation's site of the cubic fluorite. The tetragonal pattern is the oxygen columns' alternating shift along a.", "route": "As the wall moves, the threefold oxygens pass through the cations' plane, into the next tetrahedron along c. A layer that is half switched shears towards the monoclinic phase, and isn't counted as a form of this wall.", "method": "Plane-wave PAW DFT at 0 K, with no applied field and no zero-point energy, in our DFT code, whose builds are named with the runs below. The main method is r²SCAN+rVV10, on whose forces the structures were relaxed. The periodic cell has 132 sites and two walls, and is 56 Å long. Its first two vectors are the single domain's, and its third was free, under that domain's own stress, so that the energies are enthalpies. The two domains were joined at a plane and relaxed, from 1 start. The learned potential PET-MAD then relaxed 15 shaken or shifted copies of one wall, and found no other low form that passed our tests, which bar a sheared one. The step is a climbing elastic band of 9 images, on which one wall moves by 5.14 Å to its next like place, everywhere at once. PET-MAD relaxed 4 starting paths, and DFT 2 of them, with steps that the potential proposed. The barrier counts from the wall's own form, and a band can pass a monoclinic layer that lies lower than its images show. For those starts and steps, a rough term for long-range electric fields was added to the potential. All that was done again in r²SCAN and PBEsol, each from its own relaxed crystal. The values in LDA and HSE06 are single points on the main method's structures, stretched to each one's own lattice, which tend to agree better than separate relaxations would. Our DFT code's energies are on a 4×4×1 k-mesh through Γ, where the relaxations had it shifted, at a cutoff of 540 eV (510 in HSE06). Its search for lower electronic states was on for each of those points, which were closed shells, without spin. A real wall moves far more easily, by small nuclei and with the help of heat.", "numerical_checks": "In a few early wurtzites and PbTiO₃, VASP's wall energies and barriers on the same structures lay within 3% of these. In 19 walls a search three times as wide changed no energy by over 0.1%, and lowered no barrier by over 3.4 mJ/m² (7%). In short cells of 17 wurtzites and PbTiO₃ the RPA's wall energies lay 3 to 14% over r²SCAN's, and its barriers within 9%. In AgI, CuI and CuBr its energies were 25 to 290% higher, and its barriers up to 41%. In nine fluorites its energies lay within 3%, but for the Pbca wall's, which were about 10 mJ/m² (35 to 71%) lower, and its barriers were up to 54% higher. In longer cells GaN's values moved by under 1%, and the energy and barrier of PbTiO₃'s 90° wall by 1.5 and 11%.", "series": ["The 180° wall on (010), with the tetragonal pattern reversed and the polar layers in register, which is locally Pbca, moving so that the threefold oxygens pass through the cations' plane, into the next tetrahedron along c, in bulk ZrO₂ that is strained across its polar axis, changing the strain along b"], "lab_check": "No measured wall energy, barrier or binding energy was found for HfO₂ or ZrO₂, so these values are unchecked. Of the first twelve 180° walls calculated in Hf₀.₅Zr₀.₅O₂, the main method's lowest is the one that is locally Pbca, which is the one that has been imaged (PMC8814215). That is a weak test, since earlier calculations agree. A preprint's line scans find more La at two of HfO₂'s walls than in the domains (arXiv:2603.15041), and our mark, set beforehand, was that La paired with a vacancy binds by over 0.05 eV at more than half of the walls. It does so at four of the six that were calculated, one of them by only 0.07 eV, and the other two give no binding, since the vacancy hops. That too is weak, as it tests only a sign, and our rule for telling a hop was settled after those runs.", "wall_energy_mJ_per_m2": {"r²SCAN+rVV10": -7.2, "r²SCAN": 4.6, "PBEsol": -3.0, "LDA": -12.5, "HSE06": 11.3}, "barrier_to_one_step_mJ_per_m2": {"r²SCAN+rVV10": 200.2, "r²SCAN": 208.6, "PBEsol": 201.7, "LDA": 212.8, "HSE06": 235.8}, "agreement": "The methods disagree on the sign of the wall's energy, and span 190% of the largest value. The methods agree on the sign of the barrier, and span 15% of the largest value.", "frame": "The wall lies in the xy plane, with the domain A above it and B below, and a step moves it upwards, so that B grows. From the non-polar parent, A's cations are shifted against its anions towards +x, and B's towards −x, and at a 90° wall both towards +z as well. A row is a line of atoms along x.", "in_r²SCAN+rVV10": {"single_domain": {"lattice_Å": {"a": 5.271, "b": 5.136, "c": 5.057}, "tensile_stress_GPa": {"a": 1.6, "b": 5.2, "c": 0.0}, "change_of_polarisation_as_the_wall_passes_by_Berry_phases_µC_per_cm2": 134.4}, "expansion_across_the_wall_pm": -3, "offset_of_A's_cation_lattice_from_B's_along_x_and_y_pm": [-7, 0], "rows_across_the_wall": {"columns": "element, height above the wall (Å), shift along x (Å) from the middle of its four cations in the cubic parent", "rows": ["O -7.7 0.557", "O -7.7 0.559", "O -5.1 0.008", "O -5.1 0.008", "O -2.6 0.591", "O -2.6 0.603", "O 0.0 0.013", "O 0.0 -0.014", "O 2.6 -0.602", "O 2.6 -0.591", "O 5.1 -0.008", "O 5.1 -0.009", "O 7.7 -0.559", "O 7.7 -0.556"]}, "bonds_and_charges": {"about": "An ion's neighbours are the counter-ions within 1.27 times the mean of its three shortest bonds.", "in_a_domain": {"O": {"least_and_most_Bader_charge": [-1.35, -1.34]}, "Zr": {"ions_by_number_of_neighbours": {"7": 4}, "shortest_mean_longest_bond_Å": [2.048, 2.167, 2.269], "least_and_most_Bader_charge": [2.69, 2.69]}}, "within_2.9_Å_of_the_wall": {"O": {"least_and_most_Bader_charge": [-1.35, -1.34]}, "Zr": {"ions_by_number_of_neighbours": {"7": 4}, "shortest_mean_longest_bond_Å": [2.051, 2.165, 2.237], "least_and_most_Bader_charge": [2.69, 2.69]}}, "the_same_at_the_top_of_the_step": {"Zr": {"ions_by_number_of_neighbours": {"6": 2, "7": 4}, "shortest_mean_longest_bond_Å": [2.025, 2.156, 2.245], "least_and_most_Bader_charge": [2.68, 2.69]}, "O": {"least_and_most_Bader_charge": [-1.36, -1.33]}}}, "step": {"wall's_area_in_the_cell_Å2": 26.7, "images'_energies_meV": [0, 11, 40, 196, 333, 50, 333, 194, 46, 11, 0], "share_of_the_step's_dipole_by_formal_charges": [0.0, 0.02, 0.03, 0.14, 0.28, 0.5, 0.73, 0.87, 0.96, 0.99, 1.0], "furthest_move": "O, by 1.25 Å", "order": "The cell's 2 moving rows go partly out of step.", "field_that_would_tilt_every_image_below_the_start_to_first_order_MV_per_cm": 12.0}}, "in_r²SCAN": {"lattice_Å": {"a": 5.286, "b": 5.148, "c": 5.072}, "tensile_stress_GPa": {"a": 1.4, "b": 5.2, "c": 0.0}, "change_of_polarisation_as_the_wall_passes_by_Berry_phases_µC_per_cm2": 137.9}, "in_PBEsol": {"lattice_Å": {"a": 5.256, "b": 5.126, "c": 5.044}, "tensile_stress_GPa": {"a": 1.5, "b": 5.0, "c": 0.0}, "change_of_polarisation_as_the_wall_passes_by_Berry_phases_µC_per_cm2": 134.2}, "band_edges": {"about": "On the k-mesh, with the potentials lined up in the middles of the domains.", "r²SCAN+rVV10": {"gap_of_a_single_domain_eV": 4.387, "gap_of_the_cell_with_walls_eV": 4.27, "shifts_of_its_valence_and_conduction_edges_eV": [-0.01, -0.12]}, "HSE06": {"gap_of_a_single_domain_eV": 5.524, "gap_of_the_cell_with_walls_eV": 5.397, "shifts_of_its_valence_and_conduction_edges_eV": [-0.01, -0.13]}}, "structure_in_r²SCAN+rVV10": {"about": "The atoms within 5.5 Å of the plane where the domains were joined, in Å.", "cell": [[5.057, 0.0, 0.0], [0.0, 5.271, 0.0], [0.0, 0.0, 56.44]], "atoms": ["O 1.311 1.414 -4.938", "O 3.839 1.221 -4.937", "O 1.310 4.052 -5.314", "O 3.839 3.855 -5.314", "Zr 0.040 2.798 -3.926", "Zr 2.569 -0.163 -3.926", "O -0.648 1.954 -2.180", "O 1.881 0.681 -2.180", "O -0.636 4.589 -2.938", "O 1.893 3.318 -2.939", "Zr 0.012 0.171 -1.189", "Zr 2.540 2.464 -1.189", "O 1.280 1.371 0.207", "O 3.808 1.264 0.208", "O 1.252 3.899 -0.211", "O 3.781 4.007 -0.211", "Zr -0.008 2.807 1.186", "Zr 2.521 -0.171 1.186", "O 0.640 1.953 2.934", "O 3.169 0.682 2.935", "O 0.652 4.590 2.177", "O 3.180 3.317 2.177", "Zr -0.036 0.163 3.923", "Zr 2.492 2.473 3.923", "O 1.223 1.219 5.310", "O 3.751 1.417 5.310", "O 1.222 3.857 4.934", "O 3.751 4.050 4.934"]}, "run_times": ["r²SCAN+rVV10 relaxation of the unit cell in our DFT code, with starts or steps proposed by the learned potential PET-MAD, and its Berry phases, 2 runs (12 atoms): 42 to 47 s each on 8 vCPUs (AMD EPYC).", "r²SCAN+rVV10 relaxations and elastic bands of a clean wall in our DFT code, with starts or steps proposed by the learned potential PET-MAD and a rough term for long-range fields (132 atoms): 5,970 s on 16 vCPUs (Intel Xeon).", "r²SCAN+rVV10 single points in our DFT code, with a search for lower electronic states (132 atoms): 619 s on 16 vCPUs (AMD EPYC).", "LDA relaxation of the unit cell in our DFT code, with starts or steps proposed by the learned potential PET-MAD, and its Berry phases, 2 runs (12 atoms): 42 to 88 s each on 8 vCPUs (AMD EPYC, Intel Xeon).", "LDA single points in our DFT code, with a search for lower electronic states (132 atoms): 137 s on 16 vCPUs (AMD EPYC).", "HSE06 relaxation of the unit cell in our DFT code, with starts or steps proposed by the learned potential PET-MAD, 2 runs (12 atoms): 51 to 194 s each on 8 vCPUs (AMD EPYC, Intel Xeon).", "HSE06 single points in our DFT code, with a search for lower electronic states (132 atoms): 5,791 s on 32 vCPUs (Intel Xeon).", "r²SCAN relaxation of the unit cell in our DFT code, with starts or steps proposed by the learned potential PET-MAD, and its Berry phases, 2 runs (12 atoms): 49 to 55 s each on 8 vCPUs (AMD EPYC).", "r²SCAN relaxations and elastic bands of a clean wall in our DFT code, with starts or steps proposed by the learned potential PET-MAD and a rough term for long-range fields (132 atoms): 15,999 s on 16 vCPUs (Intel Xeon).", "r²SCAN single points in our DFT code, with a search for lower electronic states (132 atoms): 1,006 s on 16 vCPUs (Intel Xeon).", "PBEsol relaxation of the unit cell in our DFT code, with starts or steps proposed by the learned potential PET-MAD, and its Berry phases, 2 runs (12 atoms): 51 to 142 s each on 8 vCPUs (AMD EPYC, Intel Xeon).", "PBEsol relaxations and elastic bands of a clean wall in our DFT code, with starts or steps proposed by the learned potential PET-MAD and a rough term for long-range fields (132 atoms): 5,206 s on 16 vCPUs (Intel Xeon).", "PBEsol single points in our DFT code, with a search for lower electronic states (132 atoms): 282 s on 16 vCPUs (Intel Xeon)."]}